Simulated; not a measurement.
{"formula": "Ca2Cu15Ga2", "space_group": "R-3m", "property": "relaxed structure and formation energy", "method": {"name": "r²SCAN", "program": "dft", "known_error": "On alloys and other crystals with few anions or none in our tests, it missed measured formation enthalpies by 0.05 eV per atom and volumes by 1.5% on average. Its competing phases and elements may have used any of our builds. Put on one zero, their energies agreed within 0.13 meV per atom in nine of ten, but about one magnetic run in fifty ended in another state."}, "notes": ["A learned potential took the relaxation's first steps, and DFT finished it. No distortion of lower symmetry was looked for, except any that an order of spins or orbitals brings, so the crystal may be unstable against one.", "The hull is built from a list of measured and predicted phases of these elements, in the same method. Most of those were relaxed by a learned potential and then loosely by DFT, which in a few left the potential's cell as it was.", "In our tests the cohesive energies of 22 transition metals missed by 0.4 eV per atom on average, and a compound carries its elements' errors in proportion.", "The states at the Fermi level are averaged over about 0.1 eV.", "A label such as Cu1 counts that element's sites, in the structure's order.", "The formation energy is relative to fcc Ca, fcc Cu and α-Ga.", "Our list of phases has no other structure of this formula, so none was compared."], "values": {"formation_energy_eV_per_atom": -0.096, "energy_above_hull_meV_per_atom": 37, "cohesive_energy_eV_per_atom": 3.69, "band_gap_eV": 0.0, "states_at_fermi_level_per_eV_per_atom": 0.38, "unenhanced_sommerfeld_coefficient_mJ_per_K2_per_mol_of_atoms": 0.89, "density_g_per_cm3": 7.4, "volume_Å3_per_atom": 13.85, "magnetic_order": "none", "dimensions_of_bonding": 3, "is_polar": false, "nearest_neighbours_Å": {"Cu–Cu": 2.45, "Ga–Ga": 2.54, "Ca–Cu": 3.01}, "neighbours": {"Ca": "18 Cu at 3.01 to 3.35 Å, 1 Ga at 3.07 Å and 1 Ca at 3.79 Å", "Cu1": "8 Cu (4 at 2.45 and 4 at 2.46 Å), 2 Ga at 2.60 Å and 2 Ca at 3.35 Å [icosahedron]", "Cu2": "8 Cu at 2.45 to 2.59 Å, 2 Ga at 2.85 Å and 2 Ca at 3.01 Å", "Cu3": "8 Cu at 2.46 to 2.59 Å, 1 Ga at 2.63 Å and 3 Ca (1 at 3.04, 1 at 3.22 and 1 at 3.23 Å) [distorted icosahedron]", "Ga": "1 Ga at 2.54 Å, 12 Cu (3 at 2.60, 3 at 2.63 and 6 at 2.85 Å) and 1 Ca at 3.07 Å"}, "lowest_mixture_of_other_formulas": [{"formula": "CaCu4Ga", "space_group": "Cmmm", "share_of_atoms": 0.632, "formation_energy_eV_per_atom": -0.212, "structure_is_by_analogy": true}, {"formula": "Cu", "share_of_atoms": 0.368}], "energy_above_that_mixture_meV_per_atom": 37}, "structure": {"cell": {"a": 8.55, "c": 12.468}, "sites": [["Ca", "6c", 0, 0, 0.3481], ["Cu", "9d", 0.5, 0, 0.5], ["Cu", "18f", 0.2987, 0, 0], ["Cu", "18h", 0.1652, 0.8348, 0.1785], ["Ga", "6c", 0, 0, 0.1019]], "relaxed_in": "r²SCAN", "before_relaxation": {"source": "a calculated one from the Alexandria database", "space_group": "R-3m", "cell": {"a": 8.664, "c": 12.619}, "sites": [["Ca", "6c", 0, 0, 0.3488], ["Cu", "9d", 0.5, 0, 0.5], ["Cu", "18f", 0.3012, 0, 0], ["Cu", "18h", 0.1661, 0.8339, 0.178], ["Ga", "6c", 0, 0, 0.1039]]}}, "notes_on_the_results": {"notes": ["The relaxed crystal is itself among the listed phases, one from Alexandria.", "No lower state came from starting with parallel spins."]}, "run_times": {"relaxation_and_ground_state": ["The learned potential PET-MAD, first guess at the structure, which DFT may not use (19 atoms): 16 s on 4 vCPUs (AMD EPYC).", "r²SCAN single point, 4 runs (19 atoms): from 26 s (112 k-points, light settings) to 46 s (112 k-points, spin-polarised, light settings) on 4 vCPUs (Intel Xeon), summing to 2.4 min.", "r²SCAN single point (19 atoms, 400 k-points): 18 s on 16 vCPUs (Intel Xeon).", "r²SCAN relaxation (19 atoms, 175 k-points, 4 steps): 29 s on 16 vCPUs (Intel Xeon).", "r²SCAN single point with band energies (19 atoms, 175 k-points, bands at 98 k-points): 29 s on 16 vCPUs (Intel Xeon).", "Together these used 31 vCPU-minutes."]}}